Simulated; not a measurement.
{"formula": "Mg2Ga2S5", "space_group": "P-3m1", "property": "effective masses", "method": {"name": "r²SCAN+rVV10 without spin–orbit coupling or phonons, as the bare bands' conductivity masses, averaged over each edge's carriers at 300 K", "program": "The DFT code and BoltzTraP2 26.3.1", "known_error": "In our tests against HSE06 with spin–orbit coupling, r²SCAN's mean masses were 8% off for the electrons of 12 semiconductors and 13% off for the holes of nine, which were mostly too light."}, "notes": ["A carrier's mass is the harmonic mean over directions.", "The distance to the next band is the least at one k-point, among the states within 0.1 eV of the edge.", "Spin–orbit coupling splits a degenerate valence top, and can make the holes' density-of-states mass lighter.", "Values are capped at 50 mₑ. A heavier mass is only rough, and the interpolation's noise can make it far too light.", "The remaining notes are on the crystal's structure and ground state.", "The gap in r²SCAN+rVV10 is typically 20 to 30% too narrow, by our tests."], "values": {"electron_mass_mₑ": 0.25, "electron_masses_by_direction_mₑ": {"in the ab plane": 0.2, "along c": 0.48}, "electron_density_of_states_mass_mₑ": 0.26, "effective_density_of_conduction_states_at_300_K_per_cm3": 3.3e+18, "conduction_bottom_at": "Γ", "distance_to_the_next_conduction_band_eV": 0.28, "hole_mass_mₑ": 2.1, "hole_masses_by_direction_mₑ": {"in the ab plane": 1.4, "along c": "over 50"}, "hole_density_of_states_mass_mₑ": 4.5, "effective_density_of_valence_states_at_300_K_per_cm3": 2.4e+20, "valence_top_at": "Γ", "distance_to_the_next_valence_band_eV": 0.0}, "structure": {"cell": {"a": 3.691, "c": 15.213}, "sites": [["Mg", "2d", "1/3", "2/3", 0.0993], ["Ga", "2d", "1/3", "2/3", 0.6693], ["S", "1a", 0, 0, 0], ["S", "2d", "1/3", "2/3", 0.3957], ["S", "2d", "1/3", "2/3", 0.8126]], "relaxed_in": "r²SCAN+rVV10", "starting_structure": "a calculated one from the Materials Project"}, "ground_state": {"method": "r²SCAN+rVV10", "program": "dft", "energy_above_hull_meV_per_atom": 8, "magnetic_order": "none"}, "notes_on_the_results": {"notes": ["Holes, whose edge lies at Γ: 1.41 mₑ in the ab plane and 580 along c, with a harmonic mean of 2.11. Their density-of-states mass, with all bands and valleys, is 4.46 mₑ. Two bands meet at the edge."]}, "run_times": {"this_property": ["r²SCAN+rVV10 single point with band energies, 2 runs (9 atoms, 72 k-points): 8 s (bands at 36 k-points) and 9 s (bands at 42 k-points) on 4 vCPUs (AMD EPYC).", "r²SCAN+rVV10 single point with band energies, 4 runs (9 atoms, 72 k-points): from 6 s (bands at 144 k-points) to 8 s (bands at 320 k-points) on 16 vCPUs (AMD EPYC), summing to 28 s.", "BoltzTraP2, band interpolation and Boltzmann transport (9 atoms, 6 bands, 370 irreducible k-points): 28 s on 4 vCPUs (Intel Xeon).", "Together these used 10 vCPU-minutes."]}}